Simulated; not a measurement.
{"formula": "LiPaCS", "space_group": "R-3m", "property": "electric field gradients and quadrupole couplings", "method": {"name": "r²SCAN", "program": "dft", "known_error": "In our tests on 74 crystals, 83 quadrupole couplings of various elements lay typically 10% from the measured ones, and within 25% four times in five, though small ones can be far off."}, "notes": ["The gradients are for atoms at rest. Vzz is the tensor's principal value of largest size. A coupling is the size of eQVzz/h, for the isotope's tabulated quadrupole moment Q (Stone, IAEA, INDC(NDS)-0833, 2021).", "Spin–orbit coupling is left out, which can move the gradients at and beside Pa. In our tests it moved some heavy elements' by next to nothing, and Bi's in Bi₂Se₃ by over half.", "The remaining notes are on the crystal's structure and ground state.", "Few compounds of Pa have been made, so a missing competing phase is likelier than usual."], "values": {"sites": {"Li": {"Vzz_1e21_V_per_m2": 0.028, "asymmetry": 0.0, "Vzz_axis": "along c (towards a neighbouring S)", "isotope": "7Li", "quadrupole_coupling_size_MHz": 0.027, "highest_NQR_line_MHz": 0.014}, "Pa": {"Vzz_1e21_V_per_m2": null}, "C": {"Vzz_1e21_V_per_m2": 0.0}, "S": {"Vzz_1e21_V_per_m2": 0.85, "asymmetry": 0.0, "isotope": "33S", "quadrupole_coupling_size_MHz": 1.42, "highest_NQR_line_MHz": 0.712}}}, "structure": {"cell": {"a": 3.943, "c": 30.021}, "sites": [["Li", "6c", 0, 0, 0.1957], ["Pa", "6c", 0, 0, 0.381], ["C", "6c", 0, 0, 0.3035], ["S", "6c", 0, 0, 0.1124]], "relaxed_in": "r²SCAN", "starting_structure": "a calculated one from the Alexandria database"}, "ground_state": {"method": "r²SCAN", "program": "dft", "energy_above_hull_meV_per_atom": 4, "magnetic_order": "none"}, "notes_on_the_results": {"notes": ["In 10²¹ V/m², Vzz comes out as +13.6 (asymmetry 0.00) at Pa. That isn't given as a value, since the f shell may be partly filled, and this calculation can't be relied on for which of its orbitals are filled.", "At C, Vzz is under 0.005 in size, and is counted as zero.", "The remaining notes are on the crystal's structure and ground state.", "At its size, the gap in r²SCAN is typically 20 to 40% too narrow, by our tests, and can be under half the real one."]}, "run_times": {"this_property": ["r²SCAN single point with electric field gradients (8 atoms, 392 k-points): 23 s on 4 vCPUs (Intel Xeon)."]}}